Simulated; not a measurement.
{"formula": "Nb6Zn7", "space_group": "R-3m", "property": "Raman spectrum", "method": {"name": "harmonic modes at Γ, from force constants by perturbation theory in r²SCAN", "program": "The DFT code, with our own scripts for the modes and their symmetries", "known_error": "In our tests on 8 metals, half of 23 measured Raman lines were met within 2.1%, but three were 13 to 15% off."}, "notes": ["The lines' areas aren't calculated.", "The k-points can move a metal's low modes far: in our tests a denser mesh raised one by half in one metal, and made a large imaginary one real in another."], "caution": "Some of these results are doubtful; see the notes after them.", "values": {"lines_allowed_by_symmetry": 11, "strongest_line_cm-1": null, "strongest_line_percent_of_area": null, "strongest_line_efficiency_1e-9_per_cm_per_sr": null, "total_efficiency_1e-9_per_cm_per_sr": null, "lines": [{"frequency_cm-1": 98, "symmetry": "Eg", "kinetic_energy_and_motion": "Zn 61%, Nb 39%"}, {"frequency_cm-1": 150, "symmetry": "Eg", "kinetic_energy_and_motion": "Zn 77%, Nb 23%"}, {"frequency_cm-1": 164, "symmetry": "A1g", "kinetic_energy_and_motion": "Zn 60%, Nb 40%"}, {"frequency_cm-1": 169, "symmetry": "Eg", "kinetic_energy_and_motion": "Zn 64%, Nb 36%"}, {"frequency_cm-1": 177, "symmetry": "A1g", "kinetic_energy_and_motion": "Nb 82%, Zn 18%"}, {"frequency_cm-1": 182, "symmetry": "Eg", "kinetic_energy_and_motion": "Nb 95%"}, {"frequency_cm-1": 203, "symmetry": "A1g", "kinetic_energy_and_motion": "Nb 75%, Zn 25%"}, {"frequency_cm-1": 205, "symmetry": "Eg", "kinetic_energy_and_motion": "Nb 89%"}, {"frequency_cm-1": 237, "symmetry": "Eg", "kinetic_energy_and_motion": "Zn 82%, Nb 18%"}, {"frequency_cm-1": 266, "symmetry": "A1g", "kinetic_energy_and_motion": "Nb 99%"}, {"frequency_cm-1": 287, "symmetry": "A1g", "kinetic_energy_and_motion": "Zn 96%"}], "optical_modes_by_where_symmetry_allows_them": {"Raman": "5A1g + 6Eg", "infrared": "5A2u + 6Eu", "neither Raman nor infrared": "A1u + A2g"}}, "structure": {"cell": {"a": 5.049, "c": 27.27}, "sites": [["Nb", "6c", 0, 0, 0.1648], ["Nb", "6c", 0, 0, 0.3508], ["Nb", "6c", 0, 0, 0.4554], ["Zn", "3a", 0, 0, 0], ["Zn", "18h", 0.1641, 0.8359, 0.7419]], "relaxed_in": "r²SCAN", "starting_structure": "a calculated one from the Materials Project"}, "ground_state": {"method": "r²SCAN", "program": "dft", "energy_above_hull_meV_per_atom": 0, "magnetic_order": "none"}, "notes_on_the_results": {"notes": ["In r²SCAN the crystal has no gap, so any laser would be in resonance.", "A separate calculation of its harmonic spectrum, by frozen waves, found no imaginary mode at its own wavevectors."]}, "run_times": {"this_property": ["r²SCAN DFPT Γ-point phonons with their ground state (13 atoms, 500 k-points): 37 min on 16 vCPUs (AMD EPYC)."]}}